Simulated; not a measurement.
{"material": "A free film of non-polar orthorhombic (Pbcn) Hf0.5Zr0.5O2 with (100) faces, 6 layers of cations thick, at its crystal's own lattice, bare", "series": ["A free film of Hf0.5Zr0.5O2, about 1.5 nm thick, at its crystal's own lattice, bare. What changes is the phase and its face.", "A free film of Hf0.5Zr0.5O2 with faces that come from the fluorite cube's {100}, 6 layers of cations thick, at its crystal's own lattice, bare. What changes is the phase and its face.", "A free film of a compound in the phase non-polar orthorhombic (Pbcn) with (100) faces, 6 layers of cations thick, at its crystal's own lattice, bare. What changes is the compound.", "A free film of non-polar orthorhombic (Pbcn) Hf0.5Zr0.5O2 with (100) faces, at its crystal's own lattice, bare. What changes is the thickness.", "A free film of non-polar orthorhombic (Pbcn) Hf0.5Zr0.5O2 with (100) faces, 6 layers of cations thick, bare. What changes is the strain.", "A free film of non-polar orthorhombic (Pbcn) Hf0.5Zr0.5O2 with (100) faces, 6 layers of cations thick, at its crystal's own lattice, with both faces ended alike. What changes is the ending."], "method": "Plane-wave PAW DFT in VASP 6.6.1, with static nuclei and a 600 eV cutoff, on a neutral periodic film of Hf6Zr6O24 with 14 Å of vacuum and a dipole correction. It was cut from the crystal's r²SCAN+rVV10 structure (indexed on a cell of 4.949, 5.694 and 5.209 Å at 90.0°, 90.0° and 90.0°), with a face of 5.209 × 5.694 Å at 90.0°. Hf and Zr fill alternate planes, which cross the film. Energies are on a 2×2 k-mesh that is shifted off Γ. Levels are on a 2×2 one with Γ, which can miss a band's edge, and so are HSE06's energies, as differences from r²SCAN+rVV10's. One-shot HSE06 is HSE06's energy and levels on r²SCAN+rVV10's orbitals, without self-consistency. There is no vibrational energy, substrate or electrode. The learned potential PET-MAD, with an electrostatic term of ours, relaxed 172 arrangements of a face on 1 cut between the layers of cations, with the inside held, and then 19 whole films. It also relaxed 25 starts made from the forms that like films take at another thickness or strain, in a smaller cell or in a like compound, or from its own with Hf and Zr exchanged. With steps from PET-MAD, r²SCAN+rVV10 relaxed 5 structures, and this is the lowest that keeps the phase. The others ended +0.13, -0.73, -1.39 and -1.52 eV from it. No larger cell was searched, and no other phase unless this film or a like one fell into it. Every atom was free, with no symmetry. The other functionals' values are single points on that structure and on its crystal's. By our own marks, a film keeps its phase if at most a twentieth of its middle layers' bonds break, as few are new, and as vectors they lie within 0.35 Å of the crystal's on average. A bond that moves by over 1.2 Å counts as broken.", "known_errors": ["r²SCAN+rVV10's bare surface energies, as means over Wulff shapes, against 17 measured on oxides, nearly all by calorimetry on powders: 28% off on average (our mark is 25%), and 7 are too large in size; the changes between them are 79% off (mark 50%), and 37 of 49 go the right way. This missed our marks. The measurements disagree too: monoclinic ZrO2 has 3.45 J/m² by its heat of solution (Radha et al., 2009), and 1.93 by that of adsorbing water (Drazin and Castro, 2015).", "r²SCAN+rVV10's shifts of the outer atoms, against 18 from diffraction on TiO2, Al2O3, MgO and ZnO: 64% off on average (our mark is 40%), and 12 are too large in size; 16 of 18 have the right sign. This missed our marks.", "The crystals' ionisation energies in HSE06, one-shot or self-consistent, against 9 from photoemission on oxides and GaN: 7% off on average (our mark is 10%), and 3 are too large in size; the changes between them are 71% off (mark 50%), and 24 of 27 go the right way. This missed our marks.", "A search with twice the effort, from another seed, found a lower form, by over 0.02 J/m², in 0 of 40 bare films that keep their phase. The largest gain was 0.00 J/m², or 0% of their mean surface energy.", "The records give the forms so found, but a film with no such start may have missed as much.", "In PBEsol, Quantum ESPRESSO's energies for each area differ from VASP's by 1.1% on average, in 82 of our bare films.", "On average over the 306 of our bare Hf0.5Zr0.5O2 films that had both, one-shot HSE06 differs from self-consistent HSE06 by 0.2% in the energy for each area, +0.05 eV (+0.6%) in the ionisation energy and +0.13 eV (+2.4%) in the gap."], "doubts": ["Some of these results are doubtful; see the notes after them."], "thickness_at_the_crystal's_density_nm": 1.48, "r²SCAN+rVV10_phase": "Of the 36 bonds that its middle has as cut, it has broken 0, and it has made 0 new. As vectors they lie 0.04 Å from the crystal's. The coordination there is 5.9. So it keeps its phase. It is only metastable, as another film that was found lies 1.52 eV a cell (126 meV per cation) lower in r²SCAN+rVV10, at the same lattice. Of the 36 bonds that that one's middle has as cut, it has broken 19, and it has made 6 new. As vectors they lie 1.42 Å from the crystal's. The coordination there is 5.9. So it has left its phase, as it was cut. Of the compound's crystals that we calculated, each turned and strained to fit, the nearest to its middle is monoclinic (P2₁/c), with the atoms a root-mean-square 0.52 Å off, and the next is antipolar orthorhombic (Pbca), at 0.88 Å. That is no close fit.", "energies": {"about": "The film's energy over that of its crystal, for the area of its two faces, so it's their mean.", "surface_energy_J_per_m2": {"r²SCAN+rVV10": 2.258, "r²SCAN": 2.035, "PBEsol": 1.859, "LDA": 2.059, "one-shot HSE06": 1.886, "HSE06": 1.88, "spread_as_percent_of_the_main_value": 18}, "the_compound's_usual_phase": "monoclinic (P2₁/c)", "the_film's_energy_over_that_phase's_crystal_meV_per_cation": {"r²SCAN+rVV10": 828.5, "r²SCAN": 735.3, "PBEsol": 719.6, "LDA": 829.6, "one-shot HSE06": 664.2, "HSE06": 664.3}, "its_own_crystal's_part_of_that_meV_per_cation": {"r²SCAN+rVV10": 131.9, "r²SCAN": 107.4, "PBEsol": 146.2, "LDA": 194.4, "one-shot HSE06": 82.2, "HSE06": 84.1}}, "r²SCAN+rVV10_stress": {"about": "The film's stress beyond its crystal's, as the mean of its two faces. It's positive where a face would shrink, and x is along the cell's first axis.", "surface_stress_N_per_m": {"xx": -3.61, "yy": -0.55, "xy": -0.21}}, "levels_eV": {"the_top's_vacuum_over_the_bottom's": {"r²SCAN+rVV10": 0.0, "r²SCAN": 0.0, "PBEsol": 0.0, "LDA": 0.0, "HSE06": 0.0}, "about_the_edges": "Against the vacuum beside each face. The film's own edges are its last filled and first empty levels, wherever in the film they lie. The crystal's edges are those of the bulk, placed by the mean potential at the middle layers' cations, so they leave out surface states and confinement.", "the_film's_own_edges": {"r²SCAN+rVV10": {"top": {"ionisation_energy": 7.6, "electron_affinity": 3.02}, "bottom": {"ionisation_energy": 7.59, "electron_affinity": 3.02}, "gap": 4.57}, "one-shot HSE06": {"top": {"ionisation_energy": 8.35, "electron_affinity": 2.69}, "bottom": {"ionisation_energy": 8.35, "electron_affinity": 2.69}, "gap": 5.66}, "HSE06": {"top": {"ionisation_energy": 8.33, "electron_affinity": 2.75}, "bottom": {"ionisation_energy": 8.33, "electron_affinity": 2.75}, "gap": 5.58}}, "the_crystal's_edges": {"r²SCAN+rVV10": {"top": {"ionisation_energy": 7.93, "electron_affinity": 2.74}, "bottom": {"ionisation_energy": 7.93, "electron_affinity": 2.74}, "gap": 5.19}, "one-shot HSE06": {"top": {"ionisation_energy": 8.68, "electron_affinity": 2.28}, "bottom": {"ionisation_energy": 8.68, "electron_affinity": 2.28}, "gap": 6.4}, "HSE06": {"top": {"ionisation_energy": 8.68, "electron_affinity": 2.39}, "bottom": {"ionisation_energy": 8.68, "electron_affinity": 2.38}, "gap": 6.29}}}, "r²SCAN+rVV10_structure": {"about": "Coordinations are Hoppe's effective ones, with their weighted bond lengths. An anion's charge is Bader's, with its hydrogens'. A face's anions are those down to 1.2 Å under its outer layer of cations.", "space_group_within_0.05_A": "Pc", "its_cut_leaves_two_like_faces": true, "the_crystal": {"coordination": 5.8, "bond_A": 2.089, "bader_charge_e": 2.68, "anions": ["8 O on 3 cations at 2.10 Å, -1.34 e"]}, "layers_of_cations_from_the_top": {"coordination": [4.7, 5.9, 5.9, 5.9, 5.9, 4.7], "bond_A": [2.018, 2.09, 2.089, 2.089, 2.09, 2.018], "bader_charge_e": [2.56, 2.68, 2.68, 2.68, 2.68, 2.56]}, "spacings_between_them_A": [2.451, 2.484, 2.47, 2.484, 2.451], "their_changes_from_the_crystal's_percent": [-0.9, 0.4, -0.2, 0.4, -0.9], "each_face's_anions_and_any_foreign_ones_inside": {"top": ["2 O on 2 cations at 1.97 Å, -1.23 e", "1 O on 3 cations at 2.08 Å, -1.32 e"], "bottom": ["2 O on 2 cations at 1.97 Å, -1.23 e", "1 O on 3 cations at 2.08 Å, -1.32 e"]}, "cell_A": [[5.209, 0.0, 0.0], [0.0, 5.694, 0.0], [0.0, 0.0, 28.4]], "fractional_positions": {"O": "0.5784 0.4058 0.7544; 0.0843 0.5967 0.7543; 0.9307 0.4015 0.6758; 0.4318 0.5935 0.6734; 0.4225 0.0906 0.6731; 0.9241 0.9035 0.6720; 0.5656 0.8950 0.5919; 0.0691 0.1035 0.5914; 0.0710 0.6050 0.5828; 0.5694 0.3905 0.5819; 0.9201 0.3967 0.5041; 0.4170 0.6000 0.5035; 0.4170 0.1000 0.4965; 0.9201 0.8967 0.4959; 0.5694 0.8905 0.4181; 0.0709 0.1050 0.4172; 0.0691 0.6035 0.4086; 0.5656 0.3950 0.4081; 0.9240 0.4035 0.3281; 0.4225 0.5906 0.3269; 0.4318 0.0934 0.3266; 0.9307 0.9014 0.3242; 0.0843 0.0968 0.2457; 0.5784 0.9058 0.2456", "Zr": "0.7767 0.6486 0.7189; 0.7384 0.1794 0.6311; 0.7420 0.6847 0.5435; 0.7420 0.1847 0.4565; 0.7383 0.6794 0.3689; 0.7767 0.1486 0.2811", "Hf": "0.2773 0.3576 0.7156; 0.2371 0.8246 0.6308; 0.2426 0.3197 0.5434; 0.2426 0.8197 0.4566; 0.2371 0.3246 0.3692; 0.2773 0.8576 0.2844"}}, "notes_on_the_results": {"doubts": ["Any faces with which it leaves its phase are passed over, so its faces needn't be those that it has at other thicknesses.", "No barrier towards the lower film was calculated, so this one may only rest on a shoulder on the way there."]}, "run_times": ["a crystal's r²SCAN+rVV10 relaxation in VASP, with steps from PET-MAD, 5 runs (12 to 24 atoms): 246 to 776 s each on 16 vCPUs (AMD EPYC, Intel Xeon).", "a search of the faces with the learned potential PET-MAD, 2 runs (36 atoms): 135 to 244 s each on 16 vCPUs (AMD EPYC, Intel Xeon).", "a film's r²SCAN+rVV10 relaxation in VASP, with steps from PET-MAD, 5 runs (36 atoms): 629 to 853 s each on 16 vCPUs (AMD EPYC).", "relaxations with the learned potential PET-MAD, 4 runs (36 atoms): 49 to 71 s each on 8 vCPUs (AMD EPYC, Intel Xeon).", "a film's single points in VASP, in r²SCAN+rVV10, r²SCAN, PBEsol and the LDA, with Bader's charges by critic2 (36 atoms): 658 s on 16 vCPUs (Intel Xeon).", "a film's one-shot HSE06 single point in VASP, after one in r²SCAN+rVV10 (36 atoms): 556 s on 16 vCPUs (AMD EPYC).", "a film's HSE06 single point in VASP, after one in r²SCAN+rVV10 (36 atoms): 2,638 s on 32 vCPUs (AMD EPYC).", "a crystal's single points in VASP, in r²SCAN+rVV10, r²SCAN, PBEsol and the LDA, with Bader's charges by critic2 (12 atoms): 195 s on 8 vCPUs (AMD EPYC).", "a crystal's one-shot HSE06 single point in VASP, after one in r²SCAN+rVV10, 3 runs (12 atoms): 107 to 210 s each on 8 vCPUs (AMD EPYC, Intel Xeon).", "a crystal's HSE06 single point in VASP, after one in r²SCAN+rVV10 (12 atoms): 754 s on 16 vCPUs (AMD EPYC).", "a crystal's single points in VASP, in r²SCAN+rVV10, r²SCAN, PBEsol and the LDA, with Bader's charges by critic2, 2 runs (12 atoms): 199 to 322 s each on 16 vCPUs (AMD EPYC, Intel Xeon).", "a crystal's HSE06 single point in VASP, after one in r²SCAN+rVV10, 2 runs (12 atoms): 631 to 929 s each on 32 vCPUs (AMD EPYC, Intel Xeon)."]}